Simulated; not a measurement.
{"formula": "Fe2InI8", "space_group": "Cm", "property": "magnetic ground state among collinear orders", "method": {"name": "r²SCAN+U+rVV10 (U = 2.5 eV on Fe)", "program": "dft", "known_error": "On oxides and halides with a U in our tests, it told rightly whether a magnet has a net moment or is an antiferromagnet in 158 of 184, missed measured ordered moments by 0.3 μB on average, and gave an order to 10 of 11 that really have none. Its competing phases and elements may have used any of our builds. Put on one zero, their energies agreed within 0.13 meV per atom in nine of ten, but about one magnetic run in fifty ended in another state."}, "notes": ["The moments are spins alone, and a site's is that within a sphere whose radius is about 0.4 of its atom's shortest bond.", "A label such as Fe2 counts that element's sites, in the structure's order.", "The values with spin–orbit coupling rest on a further run, with no atom moved and the spins started along c. All the others leave it out.", "In our tests on five chlorides and bromides, the gap in r²SCAN with a U was up to 1.5 eV too narrow.", "With spin–orbit coupling a gap in r²SCAN+U+rVV10 is usually too narrow, so it needn't be nearer the real one than the gap without.", "With a U, an order of the d orbitals can distort a crystal far more than it really does."], "caution": "Some of these results are doubtful; see the notes after them.", "values": {"magnetic_order": "antiferromagnetic", "kind_of_order_is_decided_in_this_method": true, "net_moment_μB_per_formula_unit": 0.0, "site_moments_μB": {"Fe2": [3.79, -3.79], "Fe1": [3.54, -3.54], "I2": [0.11, -0.11], "I3": [0.16, -0.16], "I4": [0.04, -0.04], "I6": [0.1, -0.1], "I5": [0.03, -0.03]}, "with_spin_orbit": {"sizes_of_spin_moments_μB": {"Fe": {"from": 3.53, "to": 3.77}, "I": {"from": 0.02, "to": 0.15}}}, "without_it_on_the_same_k_points": {"sizes_of_spin_moments_μB": {"Fe": {"from": 3.54, "to": 3.79}, "I": {"from": 0.02, "to": 0.16}}}, "list_of_orders": [{"order": "the ground state's order (spins opposed in all of the Fe1–Fe2 pairs at 4.99 Å, none at 5.37 Å and none of the Fe2–Fe2 pairs at 6.92 Å)", "energy_meV_per_magnetic_atom": -12.3}, {"order": "spins opposed in none of the Fe1–Fe2 pairs at 4.99 Å, all at 5.37 Å and all of the Fe2–Fe2 pairs at 6.92 Å", "energy_meV_per_magnetic_atom": -9.8}, {"order": "spins opposed in half of the Fe1–Fe2 pairs at 4.99 Å, none at 5.37 Å and none of the Fe2–Fe2 pairs at 6.92 Å", "energy_meV_per_magnetic_atom": -7.6}, {"order": "parallel spins", "energy_meV_per_magnetic_atom": 0}]}, "structure": {"cell": {"a": 14.697, "b": 8.438, "c": 6.91, "beta": 91.46}, "sites": [["Fe", "2a", 0, 0, 0], ["Fe", "2a", 0.3534, 0, 0.2208], ["In", "2a", 0.1724, 0, 0.6146], ["I", "2a", 0.0042, 0, 0.3834], ["I", "2a", 0.3555, 0, 0.8495], ["I", "2a", 0.5161, 0, 0.3347], ["I", "2a", 0.8338, 0, 0.8842], ["I", "4b", 0.0994, 0.2401, 0.8582], ["I", "4b", 0.2635, 0.2376, 0.3656]], "relaxed_in": "r²SCAN+U+rVV10 (U = 2.5 eV on Fe)", "starting_structure": "a calculated one from the Alexandria database"}, "ground_state": {"method": "r²SCAN+U+rVV10", "program": "dft", "energy_above_hull_meV_per_atom": 85}, "notes_on_the_results": {"notes": ["By their coarse meshes of k-points, the list's energies can be several meV off.", "The crystal's relaxation began in space group C2/m with 11 atoms in the primitive cell, and didn't keep that symmetry.", "Spins are opposed in all of the Fe1–Fe2 pairs at 4.99 Å and in none at 5.38 Å. The spins form alternating (010) layers, 4.2 Å apart.", "This is the lowest state found from 18 collinear starts. The list's distances and energies, per Fe, are from rougher runs with fewer k-points, on the structure relaxed from parallel spins. With the two compared states relaxed and with the full k-points, this state lies 12.9 meV per Fe below parallel spins. The list leaves out further states, from −6.6 up.", "The electrons with a U may settle in several states, and this is the lowest that a search found in this cell. The orbitals with a U have less symmetry than the starting structure, and the atoms were free to follow. A run that starts from free atoms' orbitals, with high parallel spins, ends instead in another insulating state. That lies 10 meV per atom above the lowest state that a search of the orbitals finds, with both on a starting guess that a learned potential had relaxed and DFT hadn't.", "The ground state's band edges weren't searched for again with spin–orbit coupling, so its gap with that may be too wide."]}}